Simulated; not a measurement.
{"formula": "Ti6Co5Pd", "space_group": "Immm", "property": "relaxed structure and formation energy", "method": {"name": "r²SCAN", "program": "dft", "known_error": "On magnetic metals in our tests, it missed measured formation enthalpies by 0.08 eV per atom and volumes by 2% on average. Its competing phases and elements may have used any of our builds. Put on one zero, their energies agreed within 0.13 meV per atom in nine of ten, but about one magnetic run in fifty ended in another state."}, "notes": ["A learned potential took the relaxation's first steps, and DFT finished it. No distortion of lower symmetry was looked for, except any that an order of spins or orbitals brings, so the crystal may be unstable against one.", "The hull is built from a list of measured and predicted phases of these elements, in the same method. Most of those were relaxed by a learned potential and then loosely by DFT, which in a few left the potential's cell as it was.", "In our tests the cohesive energies of 22 transition metals missed by 0.4 eV per atom on average, and a compound carries its elements' errors in proportion.", "The states at the Fermi level are averaged over about 0.1 eV.", "A label such as Ti1 counts that element's sites, in the structure's order.", "The formation energy is relative to ω-Ti (lower in r²SCAN than its usual form), ferromagnetic fcc Co (lower in r²SCAN than its usual form) and fcc Pd (ferromagnetic in r²SCAN, unlike the real metal; the moments lower that metal by about 10 meV per Pd atom).", "Our list of phases has no other structure of this formula, so none was compared.", "r²SCAN puts the magnetic metals Cr, Fe and Co too low in energy beside many of their compounds, so one that has been made can seem unstable, most of all where that element is among its competing phases. In our tests, the formation energies of CoSb, Co₂P, Zr₂Co, HfCo₂, FeGe, FeSi and Cr₃Si lay about 0.1 to 0.2 eV per atom above measured ones, but those of Pt's alloys with Cr or Fe (CrPt₃, FePt, FePt₃ and Fe₃Pt) lay about as far below.", "r²SCAN can give a metal moments that are too large, or that the real one lacks, and can choose the wrong order."], "structure": {"cell": {"a": 4.272, "b": 6.058, "c": 12.796}, "sites": [["Ti", "4g", 0, 0.2379, 0], ["Ti", "8l", 0, 0.2557, 0.329], ["Co", "2b", 0, 0.5, 0.5], ["Co", "4i", 0, 0, 0.1661], ["Co", "4j", 0.5, 0, 0.3351], ["Pd", "2c", 0.5, 0.5, 0]], "relaxed_in": "r²SCAN", "before_relaxation": {"source": "a calculated one from the Alexandria database", "space_group": "Immm", "cell": {"a": 4.22, "b": 6.158, "c": 12.631}, "sites": [["Ti", "4g", 0, 0.2372, 0], ["Ti", "8l", 0, 0.2559, 0.3289], ["Co", "2b", 0, 0.5, 0.5], ["Co", "4i", 0, 0, 0.1662], ["Co", "4j", 0.5, 0, 0.3324], ["Pd", "2c", 0.5, 0.5, 0]]}}, "values": {"formation_energy_eV_per_atom": -0.396, "energy_above_hull_meV_per_atom": 37, "cohesive_energy_eV_per_atom": 5.05, "band_gap_eV": 0.0, "states_at_fermi_level_per_eV_per_atom": 0.79, "unenhanced_sommerfeld_coefficient_mJ_per_K2_per_mol_of_atoms": 1.85, "density_g_per_cm3": 6.9, "volume_Å3_per_atom": 13.8, "magnetic_order": "ferromagnetic", "kind_of_order_is_decided_in_this_method": true, "net_moment_μB_per_formula_unit": 5.19, "dimensions_of_bonding": 3, "is_polar": false, "nearest_neighbours_Å": {"Ti–Co": 2.57, "Ti–Pd": 2.66}, "neighbours": {"Ti1": "6 Co (2 at 2.57, 2 at 2.58 and 2 at 2.64 Å), 2 Pd at 2.66 Å and 6 Ti (1 at 2.88, 4 at 3.06 and 1 at 3.18 Å)", "Ti2": "7 Co (1 at 2.57, 3 at 2.60 and 3 at 2.64 Å), 1 Pd at 2.68 Å and 6 Ti at 2.94 to 3.10 Å", "Co1": "8 Ti (4 at 2.58 and 4 at 2.64 Å), 4 Co at 3.01 Å and 2 Pd at 3.03 Å", "Co2": "8 Ti (2 at 2.57 and 6 at 2.60 Å) and 6 Co (2 at 3.01, 2 at 3.03 and 2 at 3.04 Å)", "Co3": "8 Ti (2 at 2.57 and 6 at 2.64 Å), 2 Pd at 3.00 Å and 4 Co (2 at 3.03 and 2 at 3.04 Å)", "Pd": "8 Ti (4 at 2.66 and 4 at 2.68 Å) and 6 Co (4 at 3.00 and 2 at 3.03 Å)"}, "lowest_mixture_of_other_formulas": [{"formula": "TiCo", "space_group": "Pm-3m", "share_of_atoms": 0.833, "formation_energy_eV_per_atom": -0.408, "structure_is_from": "the Materials Project"}, {"formula": "Ti2Pd3", "space_group": "Cmcm", "share_of_atoms": 0.104, "formation_energy_eV_per_atom": -0.616, "structure_is_from": "the Materials Project"}, {"formula": "Ti2Pd", "space_group": "I4/mmm", "share_of_atoms": 0.062, "formation_energy_eV_per_atom": -0.453, "structure_is_from": "the Materials Project"}], "energy_above_that_mixture_meV_per_atom": 37}, "run_times": {"relaxation_and_ground_state": ["The learned potential PET-OMat, first guess at the structure, which DFT may not use (12 atoms): 7 s on 4 vCPUs (AMD EPYC).", "r²SCAN single point, 8 runs (12 atoms): from 15 s (243 k-points, light settings) to 40 s (243 k-points, spin-polarised, light settings) on 4 vCPUs (AMD EPYC), summing to 3.5 min.", "r²SCAN single point, 25 runs (spin-polarised): from 11 s (12 atoms, 432 k-points, light settings) to 88 s (24 atoms, 200 k-points, light settings) on 16 vCPUs, summing to 17 min.", "r²SCAN relaxation, 3 runs (spin-polarised, 5 steps): from 23 s (12 atoms, 243 k-points) to 80 s (48 atoms, 81 k-points) on 16 vCPUs (AMD EPYC), summing to 2.6 min.", "r²SCAN single point with band energies (12 atoms, 576 k-points, bands at 210 k-points, spin-polarised): 39 s on 16 vCPUs (AMD EPYC).", "Together these used 5.8 vCPU-hours."]}}